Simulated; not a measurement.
{"material": "amorphous In₅₂Sn₄₈ oxide", "nominal_atomic_percent": {"In": 18.98, "O": 63.5, "Sn": 17.52}, "how_its_cells_were_made": "The learned potential PET-MAD-S 1.6 cooled 6 melts of about 100 atoms (starting temperature 3300 to 3900 K) at 74 to 87 K/ps, with its pressure corrected to DFT's, to 45% of their starting temperature, and then to 300 K in a few ps. VASP, in r²SCAN+rVV10 without spin, then relaxed each glass's atoms and volume at 0 K. Springs kept the hot anions from pairing. So fast a quench leaves more disorder than a real glass has, and the composition may really crystallise or unmix.", "cells": 6, "density": {"method": "The volume that VASP's r²SCAN+rVV10 gave after the learned potential's quench.", "known_error": "It was 4% from the measured density (root mean square) in 45 oxide glasses and dense films.", "g_per_cm3": 6.74}, "thermal_conductivity": {"method": "Calculated by the harmonic theory of Allen and Feldman, in r²SCAN+rVV10 without spin, by our plane-wave PAW DFT code. That relaxed each cell's atoms again at its volume, to 0.003 eV/Å, and found its force constants by perturbation theory, at 500 eV and Γ. They were interpolated to 4×4×4 wavevectors, with the long-ranged forces of the Born charges. A mode's diffusivity sums its couplings to the others by the heat flux, and we gave that sum's delta function a Gaussian's standard deviation of 0.98 to 1.1 meV, which is four spacings of the lower half of the modes. The modes have Bose–Einstein statistics, and the structure is frozen at every temperature. Anharmonicity, the long free paths of sound waves, any electrons' heat and a film's interfaces are left out.", "known_error": "It usually reads low, and it failed its check on films. For about 55 bulk oxide glasses at room temperature, it gave a median 0.8 of the measured value, and 0.65 to 1.1 for eight in ten. About a quarter of those were measured as diffusivities, which we multiplied by our own heat capacities. For 19 oxide and nitride films the median was 0.8 too, but that range was 0.5 to 1.6, and it predicted the changes between one laboratory's films no better than assuming none. In–Zn and In–Ga–Zn oxides read 0.45 to 0.75, and no oxide of Hf or Zr could be checked. Other temperatures are nearly unchecked, and the cold values can be much lower still, as Si₃N₄'s was at 100 K.", "numerical_tests": "In tests on three to fourteen oxide cells each, other k-points, a higher cutoff or HSE06 moved the value at 300 K by under 2%. Twice the atoms moved Al₂O₃'s by 2%, and SiO₂'s by −1 ± 8%. VASP's force constants, with our own sum, agreed within 3% in two cells.", "at_300_k_w_per_m_k": 0.778, "its_standard_error_over_the_cells": 0.01, "by_cell_at_300_k_w_per_m_k": {"1": 0.784, "2": 0.749, "3": 0.821, "4": 0.789, "5": 0.757, "6": 0.768}, "thermal_diffusivity_at_300_k_mm2_per_s": 0.316, "by_temperature_w_per_m_k": {"100 K": 0.43, "150 K": 0.568, "200 K": 0.664, "250 K": 0.731, "300 K": 0.778, "400 K": 0.835, "500 K": 0.867, "600 K": 0.885}}, "minimum_thermal_conductivity": {"method": "Cahill and Pohl's formula, for comparison, with the speeds of sound from Voigt's averages of VASP's r²SCAN+rVV10 elastic constants. For those a learned potential proposed how the ions follow a strain.", "known_error": "For about 75 oxides and nitrides, the value at 300 K was a median 1.0 times the measured one, and 0.7 to 1.6 for eight in ten. Such cells' Young's moduli average about a fifth under the measured ones, so the speeds are probably a tenth low.", "longitudinal_and_transverse_speeds_km_per_s": [5.08, 2.56], "at_300_k_w_per_m_k": 0.92, "at_high_temperature_w_per_m_k": 1.0}, "thermodynamics": {"method": "Our harmonic sums over the same r²SCAN+rVV10 modes of our DFT code, at constant volume.", "known_error": "They weren't checked against measurements. They leave out anharmonicity, expansion, the glass transition and the configurational entropy.", "heat_capacity_j_per_g_k": {"100 K": 0.16, "150 K": 0.234, "200 K": 0.292, "250 K": 0.335, "300 K": 0.366, "400 K": 0.404, "500 K": 0.426, "600 K": 0.439}, "vibrational_entropy_at_300_k_j_per_k_and_mole_of_atoms": 21.1, "zero_point_energy_mev_per_atom": 64.6}, "vibrations": {"method": "Our sums over the same harmonic r²SCAN+rVV10 modes and Allen–Feldman diffusivities of our DFT code, with the cells pooled. A participation ratio is 1 where all atoms share a mode's energy equally.", "known_error": "They weren't checked against measurements. In four cells of various glasses, VASP's wavenumbers agreed within about 5 cm⁻¹ (root mean square). So small a cell describes the lowest band poorly, and overstates a localised mode's participation ratio.", "columns": ["per cent of the modes", "their mean diffusivity in mm²/s", "per cent of the conductivity at 300 K", "their mean participation ratio at Γ", "per cent of the infrared intensity at Γ, by the Born charges of every cell"], "by_wavenumber_per_cm": {"0 to 50": [1.8, 0.808, 6.0, 0.2, 0.3], "50 to 100": [8.6, 0.486, 16.9, 0.27, 1.2], "100 to 150": [11.0, 0.426, 18.6, 0.31, 2.4], "150 to 200": [9.8, 0.379, 14.4, 0.36, 4.6], "200 to 250": [9.0, 0.285, 9.6, 0.38, 6.7], "250 to 300": [7.8, 0.218, 6.0, 0.36, 8.1], "300 to 350": [6.3, 0.203, 4.3, 0.29, 9.8], "350 to 400": [5.9, 0.209, 3.9, 0.26, 11.2], "400 to 450": [6.2, 0.232, 4.2, 0.26, 12.8], "450 to 500": [6.7, 0.249, 4.5, 0.27, 12.2], "500 to 550": [6.2, 0.258, 4.0, 0.26, 10.7], "550 to 600": [5.8, 0.251, 3.3, 0.24, 7.5], "600 to 650": [5.5, 0.209, 2.3, 0.21, 5.2], "650 to 700": [4.5, 0.158, 1.3, 0.15, 3.8], "700 to 750": [3.5, 0.097, 0.6, 0.09, 2.5], "750 to 800": [1.0, 0.034, 0.1, 0.04, 0.7], "800 to 850": [0.2, 0.005, 0.0, 0.02, 0.2], "850 to 900": [0.1, 0.007, 0.0, 0.01, 0.2]}}, "dielectric_response": {"method": "Perturbation theory in r²SCAN+rVV10 by our DFT code, on a shifted 2×2×2 mesh, with the ions' part from the harmonic modes at Γ. One soft mode can dominate that part in a cell, so these are medians over every cell.", "known_error": "These weren't themselves checked against measurements. In 356 oxide cells both constants were a median 2% above those of a method in VASP, whose static constant erred by about 25% against measured oxides. That one was 1.6 to 1.8 times too high for five of nine films with much La or Zr, and only 0.4 to 0.6 of the four highest measured constants, those of Nb₂O₅, SrTa₂O₆, LaLuO₃ and a bismuth borate.", "electronic_dielectric_constant": 4.39, "static_dielectric_constant": 16.2, "mean_born_charges_e": {"In": 3.34, "O": -2.11, "Sn": 4.05}}, "run_times": ["r²SCAN+rVV10 relaxation, perturbation theory with a field and Allen–Feldman sums in our DFT code, 6 runs (96 to 104 atoms): 539 to 761 s each on 16 vCPUs (AMD EPYC)."]}